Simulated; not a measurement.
{"formula": "Cm2O2Se", "space_group": "P-3m1", "property": "relaxed structure and formation energy", "method": {"name": "r²SCAN", "program": "dft", "known_error": "On compounds of Pa to Cm in our tests, with or without rVV10, it missed over 50 measured formation enthalpies by 0.07 to 0.08 eV per atom and 147 volumes by 2.2% on average."}, "notes": ["DFT took every step of the relaxation. No distortion of lower symmetry was looked for, except any that an order of spins or orbitals brings, so the crystal may be unstable against one.", "The values with spin–orbit coupling rest on a further run, with no atom moved and the spins started along c. All the others leave it out. With Pa to Cm we haven't tested the coupling's effect on the formation energy against measurement, and it can differ much between functionals and between programs.", "The hull is built from a list of measured and predicted phases of these elements, in the same method. Most of those were relaxed by a learned potential and then loosely by DFT, which in a few left the potential's cell as it was.", "In our tests the cohesive energies of Th to Cm missed by up to 1 eV per atom.", "The density takes Cm's mass number as 247.", "Nearly all the compounds of Cm from which the hull is built are copies of like elements' compounds, so a missing competing phase is likelier than usual.", "Curium has no stable isotope, so this crystal is radioactive.", "Its gap is called direct or indirect in the zone of the magnetic cell, which is 4 times as large as the crystal's primitive cell and folds its bands.", "The gap in r²SCAN is typically 20 to 30% too narrow, by our tests.", "With spin–orbit coupling a gap in r²SCAN is usually too narrow, so it needn't be nearer the real one than the gap without.", "r²SCAN can choose the wrong magnetic order, or give one to a crystal that really has none."], "structure": {"cell": {"a": 3.95, "c": 6.961}, "sites": [["Cm", "2d", "1/3", "2/3", 0.2879], ["O", "2d", "1/3", "2/3", 0.6247], ["Se", "1a", 0, 0, 0]], "relaxed_in": "r²SCAN", "before_relaxation": {"source": "a guess, made by putting other elements into another crystal's structure, with its cell estimated from like compounds, by learned potentials and a fit to DFT's volumes", "space_group": "P-3m1", "cell": {"a": 3.957, "c": 6.974}, "sites": [["Cm", "2d", "1/3", "2/3", 0.2882], ["O", "2d", "1/3", "2/3", 0.6217], ["Se", "1a", 0, 0, 0]]}}, "values": {"formation_energy_eV_per_atom": -3.187, "energy_above_hull_meV_per_atom": 0, "cohesive_energy_eV_per_atom": 6.34, "band_gap_eV": 2.16, "gap_is_direct": false, "least_direct_gap_eV": 2.25, "density_g_per_cm3": 10.68, "volume_Å3_per_atom": 18.81, "magnetic_order": "antiferromagnetic", "kind_of_order_is_decided_in_this_method": true, "net_moment_μB_per_formula_unit": 0.0, "formation_energy_with_spin_orbit_eV_per_atom": -3.164, "band_gap_with_spin_orbit_eV": 2.03, "dimensions_of_bonding": 3, "is_polar": false, "nearest_neighbours_Å": {"Cm–O": 2.34, "Cm–Se": 3.04}, "neighbours": {"Cm": "4 O (1 at 2.34 and 3 at 2.36 Å) and 3 Se at 3.04 Å", "O": "4 Cm (1 at 2.34 and 3 at 2.36 Å)", "Se": "6 Cm at 3.04 Å"}, "shortest_distances_of_other_pairs_Å": {"Cm–Cm": 3.73}, "lowest_mixture_of_other_formulas": [{"formula": "Cm2O3", "space_group": "Ia-3", "share_of_atoms": 0.5, "formation_energy_eV_per_atom": -3.499, "structure_is_by_analogy": true}, {"formula": "Cm2OSe2", "space_group": "Pnma", "share_of_atoms": 0.5, "formation_energy_eV_per_atom": -2.622, "structure_is_by_analogy": true}], "energy_above_that_mixture_meV_per_atom": -126}, "notes_on_the_results": {"notes": ["Through its 4 O and 3 Se, Cm shares edges with 12 Cm, and corners with 3 Cm.", "The formation energy is relative to antiferromagnetic distorted double hcp Cm, O₂ molecules and trigonal Se.", "Another structure of this formula, one built by analogy with a form of Sm₂O₂Te, in space group I4/mmm, lies 29 meV per atom above the crystal.", "The relaxed crystal is itself among the listed phases, one built by analogy with a form of Ce₂O₂Se."]}, "run_times": {"relaxation_and_ground_state": ["r²SCAN single point, 12 runs (spin-polarised): from 4 s (5 atoms, 75 k-points, light settings) to 18 s (5 atoms, 450 k-points) on 4 vCPUs (AMD EPYC), summing to 1.7 min.", "r²SCAN single point, 3 runs (spin-polarised): from 12 s (20 atoms, 36 k-points, light settings) to 38 s (20 atoms, 144 k-points) on 16 vCPUs (AMD EPYC), summing to 64 s.", "r²SCAN relaxation (5 atoms, 144 k-points, spin-polarised, 6 steps): 34 s on 4 vCPUs (AMD EPYC).", "r²SCAN relaxation, 2 runs (spin-polarised): 66 s (10 atoms, 288 k-points, 5 steps) and 3.2 min (20 atoms, 144 k-points, 6 steps) on 16 vCPUs.", "r²SCAN single point with band energies, 4 runs (20 atoms, spin-polarised): from 19 s (3×3×3 k-mesh, bands at 14 k-points) to 67 s (144 k-points, bands at 84 k-points) on 16 vCPUs (AMD EPYC), summing to 2.8 min.", "r²SCAN+SOC single point with band energies, 2 runs (20 atoms, 3×3×3 k-mesh): 3.8 min (bands at 14 k-points) and 17 min (with a search for the band edges over many further k-points) on 16 vCPUs (AMD EPYC).", "Together these used 7.9 vCPU-hours."]}}